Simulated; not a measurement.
{"material": "amorphous SiO₂/largely crystalline HfO₂ with an oxide layer of 75% Sr and 25% Mg", "family": "dipole layers between amorphous silica and largely crystalline hafnia", "design": {"dopant": "Mg", "codopant": "Sr", "share": 75}, "added_cations_1e14_per_cm2": {"Mg": 1.81, "Sr": 5.44}, "method": "Learned potentials made this structure. NEP89 quenched the two films, and PET-MAD relaxed them, and then, with every mass set to 25 u, melted the middle of the stack at 5000 K, held it at 3200 K for 4.5 ps, cooled it to 1400 K in 9 ps and then to 100 K, and relaxed it. r²SCAN at 500 eV (PAW, Γ point, dipole correction) then relaxed it for up to 12 steps, towards 0.12 eV/Å. Atoms tagged 0 stayed where the potentials put them, and those tagged 2 moved as one body. The undoped stacks' and crystalline oxides' values were calculated beforehand in the DFT code, with the same PAW files. A threshold shift is the vacuum step of a blank, which is the same stack with a layer of HfO₂, less this stack's.", "check_against_measurements": "This method missed its check: for six elements, differences between mean shifts were 0.32 V off, where 0.25 was allowed and predicting no change gives 0.44. That supports a large change's direction, and not its size. The other quantities are unchecked. Measured with Sr alone, in other stacks: the most negative of five caps of unknown dose (Kirsch et al., Applied Physics Letters, 2008), whose shifts were 0.25 to 0.6 V in size (Sivasubramani et al., VLSI Symposium 2007).", "limits": "There is no silicon channel, gate metal or fixed charge, and the layer was put at the interface by hand. The potentials have no explicit long-range electrostatics. PET-MAD's energies favour large dipoles more than r²SCAN's do, so it probably exaggerates differences between layers. The slab's free faces can set its gap. The melt's height is fixed by an assumed volume for each oxide, which the added thickness mostly repeats.", "note": "This is one small glass. Its step scatters from glass to glass by 0.6 to 1.2 V, depending on the layer, so only the mean of many is a prediction. A state's shares are as the DFT code divides it among the atoms, and another division would give other shares.", "zero_of_the_shifts": "The blank only adds HfO₂ to HfO₂, which should shift nothing, yet its vacuum step lies 0.26 ± 0.05 V from that of the stack with no layer, for an unknown cause. So the zero of these shifts is unsure by about that much, and those from the blank were mostly more negative than the measured ones.", "threshold_shift_of_all_cells_V": {"mean": -1.016, "standard_error": 0.078, "cells": 127, "mean_from_the_stack_with_no_layer": -0.744}, "r2SCAN": {"vacuum_step_hafnia_less_silica_eV": -1.212, "slab_gap_eV": 4.136, "highest_filled_state_shares": {"O": 0.95, "Si": 0.03, "Hf": 0.01, "Sr": 0.0, "Mg": 0.01}, "lowest_empty_state_shares": {"O": 0.4, "Si": 0.0, "Hf": 0.6, "Sr": 0.0, "Mg": 0.0}, "threshold_shift_V": -0.468, "largest_force_left_eV_per_angstrom": 0.028, "dopants": {"Mg": {"effective_coordination_number": 4.06, "oxygen_bond_angstrom": 1.979, "share_of_its_oxygens_on_Si": 0.62, "share_of_its_oxygens_on_Hf": 0.5}, "Sr": {"effective_coordination_number": 5.23, "oxygen_bond_angstrom": 2.562, "share_of_its_oxygens_on_Si": 0.52, "share_of_its_oxygens_on_Hf": 0.55}}, "Si_O_Si_bridges": 42, "oxygens_on_one_Si": 12, "O_O_bonds": 0}, "structure_from_the_learned_potentials": {"cell_angstrom": [10.5, 10.5, 29.0], "elements": "O O Si O O Si O Si Si O O O Si O O O O O O O O O O Si O O O O O Si Si O Si Si O O O O Si O O O O Si Si O Si Si Si O O Si Si O Si O O O Si O O O Si O Si O O Si O O O Si O O Hf O O O Hf O Hf O O O O O O Hf O O Hf O O O O O Hf O Hf O Hf O Hf O Hf Hf O Hf Hf Hf O Hf O O Hf O O Hf O Hf O Hf O O O O O O O O Hf Hf O Hf O O O O Hf O Hf O O O Sr O O Mg Sr O Sr O Mg Sr Sr O O O Sr O", "tags": "1011100100000111101111000110011001011110001000101000001011010010000110101212212112111221121111211222112222122221212121221122122111121112222112121111111111111111", "positions_angstrom": [[6.517, 7.459, 11.225], [4.267, 9.809, 8.823], [9.287, 9.711, 12.41], [9.5, 2.898, 13.922], [8.802, 0.595, 13.055], [1.011, 0.326, 6.776], [6.202, 9.382, 6.903], [2.506, 1.502, 11.951], [4.406, 6.244, 7.245], [1.91, 1.123, 5.675], [3.037, 5.492, 7.636], [6.726, 3.792, 5.215], [10.164, 8.204, 6.663], [0.966, 6.425, 10.221], [7.032, 2.088, 14.227], [7.675, 6.724, 14.839], [8.138, 2.86, 11.738], [7.624, 4.59, 7.633], [2.655, 1.156, 10.323], [2.344, 9.102, 10.431], [9.229, 8.467, 13.493], [0.286, 9.804, 11.836], [8.337, 10.475, 7.894], [10.288, 6.881, 9.205], [7.386, 8.302, 8.942], [1.989, 4.131, 9.409], [8.25, 9.372, 11.205], [5.408, 3.419, 7.497], [9.9, 5.67, 8.199], [7.926, 8.327, 14.606], [1.828, 9.258, 11.975], [10.489, 1.35, 7.482], [3.357, 1.663, 6.201], [2.289, 5.445, 10.365], [8.288, 2.269, 6.562], [2.217, 4.832, 11.919], [3.563, 6.319, 10.186], [4.978, 4.711, 12.102], [7.792, 7.988, 10.457], [9.252, 4.658, 5.711], [2.946, 2.609, 7.482], [0.332, 9.541, 6.05], [1.882, 8.057, 12.982], [2.288, 4.052, 7.811], [7.985, 3.82, 6.243], [8.599, 2.178, 9.197], [7.396, 2.393, 10.351], [4.647, 9.438, 7.282], [2.774, 10.271, 9.386], [0.233, 6.815, 6.028], [1.908, 10.267, 8.0], [6.268, 4.406, 8.486], [8.918, 1.454, 7.8], [4.84, 5.424, 5.879], [0.533, 2.352, 14.105], [10.433, 8.205, 8.278], [3.528, 4.676, 14.259], [6.577, 3.825, 9.927], [7.622, 9.087, 7.557], [9.119, 7.039, 10.365], [4.16, 0.255, 6.429], [5.475, 5.844, 8.453], [8.236, 2.151, 13.184], [4.175, 7.852, 7.035], [10.364, 5.351, 6.667], [8.543, 8.26, 6.504], [1.026, 4.237, 6.81], [3.602, 4.272, 12.694], [3.437, 7.091, 16.295], [4.233, 2.712, 5.285], [6.436, 1.182, 10.61], [5.255, 3.833, 5.9], [6.729, 9.183, 14.048], [6.737, 0.736, 23.724], [4.459, 4.078, 18.314], [6.74, 4.235, 23.734], [1.486, 0.734, 23.725], [8.148, 10.232, 18.452], [2.782, 9.476, 23.356], [0.942, 6.451, 15.094], [7.05, 6.106, 19.713], [9.508, 2.484, 21.965], [5.6, 0.55, 20.084], [8.998, 6.422, 17.411], [5.561, 9.415, 17.882], [9.179, 7.736, 23.777], [6.786, 5.982, 21.773], [2.348, 5.347, 15.792], [3.676, 6.068, 18.858], [6.782, 9.486, 21.767], [1.856, 5.773, 19.656], [0.268, 0.708, 20.169], [3.133, 8.995, 18.635], [5.563, 7.725, 20.103], [6.786, 2.492, 21.771], [1.31, 3.486, 14.947], [4.464, 7.628, 17.905], [1.534, 5.98, 21.773], [2.784, 2.48, 23.358], [6.738, 7.737, 23.726], [9.121, 8.458, 17.865], [5.71, 4.434, 19.971], [8.034, 9.482, 23.351], [4.254, 9.478, 21.965], [0.12, 0.734, 22.251], [8.035, 2.482, 23.355], [8.181, 7.861, 19.628], [8.034, 5.983, 23.358], [2.783, 5.978, 23.36], [0.119, 7.733, 22.252], [3.928, 7.73, 23.783], [4.23, 0.474, 18.16], [3.932, 4.228, 23.785], [3.044, 3.691, 16.913], [5.368, 7.73, 22.255], [0.82, 7.64, 20.045], [4.257, 5.98, 21.972], [9.866, 4.561, 18.03], [1.486, 7.73, 23.728], [0.123, 4.233, 22.255], [0.335, 4.312, 20.067], [1.429, 9.55, 19.555], [9.179, 0.73, 23.776], [9.506, 9.484, 21.959], [5.248, 2.221, 18.005], [3.927, 0.725, 23.778], [1.537, 2.49, 21.772], [2.627, 0.924, 19.276], [5.65, 4.527, 16.636], [2.844, 3.836, 19.65], [6.705, 9.417, 19.628], [5.373, 4.232, 22.259], [8.33, 4.636, 19.339], [1.354, 2.439, 19.661], [0.356, 2.675, 17.898], [4.259, 2.482, 21.971], [1.532, 9.481, 21.769], [9.182, 4.231, 23.779], [5.368, 0.73, 22.253], [6.35, 6.656, 17.84], [7.365, 5.527, 16.403], [1.49, 4.232, 23.733], [0.407, 9.272, 17.828], [9.507, 5.983, 21.969], [1.696, 8.799, 15.445], [3.324, 0.809, 16.449], [2.798, 10.497, 12.588], [1.781, 2.152, 16.453], [7.269, 2.406, 19.468], [3.573, 2.569, 12.564], [4.853, 2.661, 15.227], [8.525, 3.885, 16.672], [5.3, 6.041, 10.835], [8.736, 1.134, 16.087], [5.749, 9.938, 12.049], [1.088, 2.008, 12.58], [1.133, 5.558, 17.799], [8.606, 8.971, 15.981], [0.187, 6.27, 12.921], [0.543, 1.074, 15.131]]}, "structure_after_r2SCAN": {"cell_angstrom": [10.5, 10.5, 29.0], "elements": "O O Si O O Si O Si Si O O O Si O O O O O O O O O O Si O O O O O Si Si O Si Si O O O O Si O O O O Si Si O Si Si Si O O Si Si O Si O O O Si O O O Si O Si O O Si O O O Si O O Hf O O O Hf O Hf O O O O O O Hf O O Hf O O O O O Hf O Hf O Hf O Hf O Hf Hf O Hf Hf Hf O Hf O O Hf O O Hf O Hf O Hf O O O O O O O O Hf Hf O Hf O O O O Hf O Hf O O O Sr O O Mg Sr O Sr O Mg Sr Sr O O O Sr O", "tags": "1011100100000111101111000110011001011110001000101000001011010010000110101212212112111221121111211222112222122221212121221122122111121112222112121111111111111111", "positions_angstrom": [[6.536, 7.535, 11.233], [4.267, 9.809, 8.823], [9.352, 9.657, 12.35], [9.572, 2.842, 13.812], [8.86, 0.504, 13.069], [1.011, 0.326, 6.776], [6.202, 9.382, 6.903], [2.579, 1.515, 11.846], [4.406, 6.244, 7.245], [1.91, 1.123, 5.675], [3.037, 5.492, 7.636], [6.726, 3.792, 5.215], [10.164, 8.204, 6.663], [0.957, 6.415, 10.221], [7.097, 1.972, 14.156], [7.831, 6.475, 14.613], [8.149, 2.777, 11.698], [7.624, 4.59, 7.633], [2.686, 1.166, 10.237], [2.354, 9.098, 10.397], [9.265, 8.339, 13.327], [0.352, 9.806, 11.816], [8.337, 10.475, 7.894], [10.288, 6.881, 9.205], [7.386, 8.302, 8.942], [2.02, 4.145, 9.411], [8.32, 9.413, 11.124], [5.408, 3.419, 7.497], [9.9, 5.67, 8.199], [8.005, 8.098, 14.463], [1.893, 9.272, 11.949], [10.489, 1.35, 7.482], [3.357, 1.663, 6.201], [2.316, 5.483, 10.338], [8.288, 2.269, 6.562], [2.303, 4.858, 11.883], [3.534, 6.429, 10.119], [5.035, 4.761, 11.929], [7.82, 8.012, 10.446], [9.252, 4.658, 5.711], [2.946, 2.609, 7.482], [0.332, 9.541, 6.05], [1.984, 8.063, 12.94], [2.288, 4.052, 7.811], [7.985, 3.82, 6.243], [8.599, 2.178, 9.197], [7.378, 2.357, 10.32], [4.647, 9.438, 7.282], [2.783, 10.263, 9.363], [0.233, 6.815, 6.028], [1.908, 10.267, 8.0], [6.268, 4.406, 8.486], [8.918, 1.454, 7.8], [4.84, 5.424, 5.879], [0.604, 2.3, 13.974], [10.433, 8.205, 8.278], [3.69, 4.541, 14.159], [6.586, 3.783, 9.9], [7.622, 9.087, 7.557], [9.117, 7.034, 10.354], [4.16, 0.255, 6.429], [5.475, 5.844, 8.453], [8.303, 2.073, 13.128], [4.175, 7.852, 7.035], [10.364, 5.351, 6.667], [8.543, 8.26, 6.504], [1.026, 4.237, 6.81], [3.712, 4.26, 12.578], [3.686, 6.835, 16.112], [4.233, 2.712, 5.285], [6.421, 1.14, 10.566], [5.255, 3.833, 5.9], [6.784, 8.993, 14.025], [6.982, 0.39, 23.479], [4.654, 3.748, 18.097], [6.985, 3.889, 23.489], [1.731, 0.388, 23.48], [8.397, 9.912, 18.253], [3.027, 9.13, 23.111], [1.14, 6.356, 15.001], [7.282, 5.772, 19.478], [9.752, 2.138, 21.72], [5.825, 0.218, 19.842], [9.207, 6.074, 17.174], [5.796, 9.103, 17.645], [9.424, 7.39, 23.532], [7.03, 5.636, 21.528], [2.478, 5.166, 15.68], [3.894, 5.742, 18.632], [7.027, 9.139, 21.522], [2.084, 5.431, 19.435], [0.498, 0.365, 19.923], [3.361, 8.687, 18.374], [5.789, 7.39, 19.851], [7.031, 2.146, 21.526], [1.386, 3.411, 14.836], [4.726, 7.304, 17.707], [1.779, 5.634, 21.528], [3.029, 2.133, 23.113], [6.983, 7.391, 23.481], [9.36, 8.117, 17.652], [5.941, 4.096, 19.724], [8.278, 9.136, 23.106], [4.499, 9.132, 21.72], [0.365, 0.387, 22.006], [8.28, 2.136, 23.11], [8.411, 7.52, 19.394], [8.279, 5.636, 23.113], [3.028, 5.631, 23.115], [0.364, 7.386, 22.007], [4.172, 7.384, 23.538], [4.436, 0.146, 17.911], [4.177, 3.882, 23.54], [3.239, 3.396, 16.697], [5.613, 7.384, 22.01], [1.043, 7.307, 19.799], [4.502, 5.634, 21.727], [10.057, 4.229, 17.822], [1.731, 7.383, 23.483], [0.368, 3.887, 22.01], [0.564, 3.975, 19.836], [1.668, 9.221, 19.32], [9.424, 0.384, 23.531], [9.75, 9.138, 21.714], [5.438, 1.891, 17.751], [4.172, 0.378, 23.533], [1.782, 2.143, 21.526], [2.861, 0.599, 19.057], [5.848, 4.241, 16.44], [3.058, 3.504, 19.427], [6.939, 9.097, 19.388], [5.618, 3.886, 22.014], [8.571, 4.308, 19.164], [1.572, 2.098, 19.43], [0.551, 2.35, 17.688], [4.504, 2.136, 21.726], [1.777, 9.134, 21.524], [9.427, 3.885, 23.534], [5.613, 0.384, 22.008], [6.606, 6.338, 17.601], [7.565, 5.202, 16.154], [1.734, 3.886, 23.488], [0.633, 8.966, 17.597], [9.752, 5.636, 21.724], [2.07, 8.668, 15.387], [3.448, 0.473, 16.229], [2.877, 10.522, 12.513], [1.939, 1.911, 16.242], [7.47, 2.085, 19.21], [3.678, 2.564, 12.412], [4.927, 2.464, 15.029], [8.683, 3.531, 16.517], [5.277, 6.185, 10.755], [8.874, 0.82, 15.922], [5.819, 9.904, 12.055], [1.16, 2.033, 12.441], [1.33, 5.242, 17.589], [8.744, 8.666, 15.829], [0.268, 6.251, 12.883], [0.658, 0.971, 14.923]]}, "run_times": ["melt and quench of 2 cells with the learned potential PET-MAD, 64 runs (160 atoms): 2,063 to 6,401 s each on 4 vCPUs (AMD EPYC, Intel Xeon).", "r²SCAN relaxation, 127 runs (160 atoms): 87 to 799 s each on 16 vCPUs (AMD EPYC, Intel Xeon).", "HSE06 single point, 4 runs (160 atoms): 402 to 529 s each on 16 vCPUs (AMD EPYC)."]}